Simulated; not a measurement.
{"formula": "BaVS3", "space_group": "P6_3/mmc", "property": "magnetic moments under pressure", "method": {"name": "r²SCAN, from cells of slightly less and more volume with the shape and atoms relaxed, at 0 K", "program": "dft", "known_error": "In our tests of r²SCAN on three strongly magnetic metals, the net moment's fall with pressure was within 12% of the measured one in two of them, but three times too small in YFe₂, and in 29 crystals whose d ln m/d ln V was 1 or more, another meta-GGA found no magnetic order in half, and typically differed by a factor of two in the rest."}, "notes": ["The remaining notes are on the crystal's structure and ground state.", "A real form can lie above another if it is made at high pressure or temperature. DFT can also misrank two forms, as r²SCAN puts rutile above anatase, and hcp Co above bcc.", "Without a U, r²SCAN can turn an insulating sulfide or selenide with moments into a metal, as r²SCAN did GaV₄S₈ in our tests, though most such metals had no gap in HSE06 either.", "r²SCAN can give a metal moments that are too large, or that the real one lacks, and can choose the wrong order."], "caution": "Some of these results are doubtful; see the notes after them.", "structure": {"cell": {"a": 6.7, "c": 5.769}, "sites": [["Ba", "2c", "1/3", "2/3", 0.25], ["V", "2a", 0, 0, 0], ["S", "6h", 0.8374, 0.6748, 0.25]], "relaxed_in": "r²SCAN", "starting_structure": "a measured one from the Crystallography Open Database"}, "values": {"log_moment_slope_with_log_volume": 0.56, "hydrostatic_bulk_modulus_GPa": 50.2}, "ground_state": {"method": "r²SCAN", "program": "dft", "energy_above_hull_meV_per_atom": 44, "magnetic_order": "ferromagnetic"}, "notes_on_the_results": {"notes": ["With 2% less and more volume (steps of 0.02 in ln V), and the shape and atoms relaxed, in the same magnetic order, the pressure changes by +1.05 and −0.96 GPa, which is a bulk modulus of 50.2 GPa. Each 1% of volume changes a by 0.37% and c by 0.26%.", "The integral of the spin density's size, which is 0.34 μB per atom, changes by −1.20% when squeezed and by +1.06% when stretched, so d ln m/d ln V is 0.56. The net moment changes by −0.003 and +0.001 μB per formula unit.", "Its elastic constants didn't settle whether the structure is mechanically stable, and these results are for it with its symmetry kept.", "The remaining notes are on the crystal's structure and ground state.", "Another structure of this formula, a measured one (COD 1008375) in space group Cmc2_1, lies 29 meV per atom below the crystal.", "The V ions lie on a symmetry axis and, by a rough count from the net moment, may have their d level partly filled. Uniform strains that split it led to no clearly lower state, but no run started from a Jahn–Teller distortion that alternates from ion to ion. So r²SCAN could have missed a gap that needs such a distortion, or an order of the orbitals or charges."]}, "run_times": {"this_property": ["r²SCAN relaxation in a fixed cell, 5 runs (10 atoms, 576 k-points, spin-polarised): from 11 s (1 step) to 28 s (3 steps) on 16 vCPUs (AMD EPYC), summing to 87 s."]}}